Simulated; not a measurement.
{"formula": "NaO2", "space_group": "Pnnm", "property": "band gap and magnetic moments under pressure", "method": {"name": "r²SCAN, from cells of slightly less and more volume with the shape and atoms relaxed, at 0 K", "program": "dft", "known_error": "In our tests of r²SCAN on nine mostly stiff crystals without moments, the gap's dE/d ln V was on average 1.0 eV from the measured one and its dE/dP 7 meV per GPa, though a soft crystal's error per GPa can be many times that, and those tests say nothing of a magnet's slopes."}, "notes": ["The remaining notes are on the crystal's structure and ground state.", "Where the moments lie on non-metals, the gap in r²SCAN can be far narrower than a hybrid functional's.", "r²SCAN can choose the wrong magnetic order, or give one to a crystal that really has none."], "caution": "Some of these results are doubtful; see the notes after them.", "structure": {"cell": {"a": 4.344, "b": 5.534, "c": 3.285}, "sites": [["Na", "2a", 0, 0, 0], ["O", "4g", 0.1119, 0.4177, 0]], "relaxed_in": "r²SCAN", "starting_structure": "a measured one from the Crystallography Open Database"}, "values": {"gap_slope_with_pressure_meV_per_GPa": -2.7, "gap_slope_with_log_volume_eV": 0.09, "least_direct_gap_slope_with_log_volume_eV": 0.17, "log_moment_slope_with_log_volume": 0.2, "hydrostatic_bulk_modulus_GPa": 33.6}, "ground_state": {"method": "r²SCAN", "program": "dft", "energy_above_hull_meV_per_atom": 0, "band_gap_eV": 0.8, "magnetic_order": "antiferromagnetic"}, "notes_on_the_results": {"notes": ["With 2% less and more volume (steps of 0.02 in ln V), and the shape and atoms relaxed, in the same magnetic order, the pressure changes by +0.70 and −0.64 GPa, which is a bulk modulus of 33.6 GPa. Each 1% of volume changes a by 0.20%, b by 0.17% and c by 0.63%.", "The r²SCAN gap changes by −2 meV when squeezed and by +2 meV when stretched, so dE/d ln V is 0.09 eV and dE/dP is −2.7 meV per GPa.", "The least direct gap changes by −3 meV when squeezed and by +3 meV when stretched, so its dE/d ln V is 0.17 eV and its dE/dP is −5.0 meV per GPa.", "The integral of the spin density's size, which is 0.35 μB per atom, changes by −0.42% when squeezed and by +0.38% when stretched, so d ln m/d ln V is 0.20.", "A slope of under 1 eV in the volume is within the method's error, so even its sign is unsure."]}, "run_times": {"this_property": ["r²SCAN relaxation in a fixed cell, 7 runs (12 atoms, 240 k-points, spin-polarised): from 11 s (1 step) to 20 s (4 steps) on 16 vCPUs (AMD EPYC), summing to 94 s.", "r²SCAN single point with band energies, 3 runs (12 atoms, 240 k-points, bands at 83 k-points, spin-polarised): 11 to 13 s each on 16 vCPUs (AMD EPYC), summing to 35 s.", "Together these used 34 vCPU-minutes."]}}